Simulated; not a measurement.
{"formula": "LaFeP2", "space_group": "P4/nmm", "property": "relaxed structure and formation energy", "method": {"name": "r²SCAN", "program": "dft", "known_error": "On magnetic metals in our tests, it missed measured formation enthalpies by 0.08 eV per atom and volumes by 2% on average. Its competing phases and elements may have used any of our builds. Put on one zero, their energies agreed within 0.13 meV per atom in nine of ten, but about one magnetic run in fifty ended in another state."}, "notes": ["The hull is built from a list of measured and predicted phases of these elements, in the same method. Most of those were relaxed by a learned potential and then loosely by DFT, which in a few left the potential's cell as it was.", "In our tests the cohesive energies of 22 transition metals missed by 0.4 eV per atom on average, and a compound carries its elements' errors in proportion.", "The states at the Fermi level are averaged over about 0.1 eV.", "A label such as P1 counts that element's sites, in the structure's order.", "Our list of phases has no other structure of this formula, so none was compared.", "r²SCAN puts the magnetic metals Cr, Fe and Co too low in energy beside many of their compounds, so one that has been made can seem unstable, most of all where that element is among its competing phases. In our tests, the formation energies of CoSb, Co₂P, Zr₂Co, HfCo₂, FeGe, FeSi and Cr₃Si lay about 0.1 to 0.2 eV per atom above measured ones, but those of Pt's alloys with Cr or Fe (CrPt₃, FePt, FePt₃ and Fe₃Pt) lay about as far below.", "In square sheets of Fe in tetrahedra, r²SCAN gives moments that are too large, and often a gap. Real crystals with such sheets are mostly metals, with smaller moments or, as in FeSe and LiFeAs, no magnetic order.", "r²SCAN can give a metal moments that are too large, or that the real one lacks, and can choose the wrong order."], "caution": "Some of these results are doubtful; see the notes after them.", "structure": {"origin_choice": 2, "cell": {"a": 3.805, "c": 10.401}, "sites": [["La", "2c", 0.25, 0.25, 0.2733], ["Fe", "2a", 0.75, 0.25, 0], ["P", "2b", 0.75, 0.25, 0.5], ["P", "2c", 0.25, 0.25, 0.874]], "relaxed_in": "r²SCAN", "before_relaxation": {"source": "a guess, made by putting other elements into a known structure and scaling its cell", "space_group": "P4/nmm", "origin_choice": 2, "cell": {"a": 4.023, "c": 8.944}, "sites": [["La", "2c", 0.25, 0.25, 0.2342], ["Fe", "2a", 0.75, 0.25, 0], ["P", "2b", 0.75, 0.25, 0.5], ["P", "2c", 0.25, 0.25, 0.8585]]}}, "values": {"formation_energy_eV_per_atom": -0.977, "energy_above_hull_meV_per_atom": 159, "cohesive_energy_eV_per_atom": 4.82, "band_gap_eV": 0.0, "states_at_fermi_level_per_eV_per_atom": 0.45, "unenhanced_sommerfeld_coefficient_mJ_per_K2_per_mol_of_atoms": 1.07, "density_g_per_cm3": 5.66, "volume_Å3_per_atom": 18.82, "magnetic_order": "antiferromagnetic", "kind_of_order_is_decided_in_this_method": true, "net_moment_μB_per_formula_unit": 0.0, "dimensions_of_bonding": 3, "is_polar": false, "nearest_neighbours_Å": {"Fe–P": 2.31, "P–P": 2.69, "La–P": 3.03}, "neighbours": {"La": "8 P (4 at 3.03 and 4 at 3.10 Å), 4 Fe at 3.42 Å and 4 La at 3.80 Å", "Fe": "4 P at 2.31 Å, 4 Fe at 2.69 Å and 4 La at 3.42 Å [FeP₄ tetrahedron]", "P1": "4 P at 2.69 Å and 4 La at 3.03 Å", "P2": "4 Fe at 2.31 Å and 4 La at 3.10 Å"}, "lowest_mixture_of_other_formulas": [{"formula": "FeP", "space_group": "Pnma", "share_of_atoms": 0.5, "formation_energy_eV_per_atom": -0.45, "structure_is_from": "the Materials Project"}, {"formula": "LaP", "space_group": "Fm-3m", "share_of_atoms": 0.5, "formation_energy_eV_per_atom": -1.823, "structure_is_from": "the Materials Project"}], "energy_above_that_mixture_meV_per_atom": 159}, "notes_on_the_results": {"notes": ["DFT reaches this structure both by itself and after a learned potential has taken the relaxation's first steps. No distortion of lower symmetry was looked for, except any that an order of spins or orbitals brings, so the crystal may be unstable against one.", "The crystal's relaxation moved far from the starting structure.", "Through its 8 P, La shares faces with 4 La, edges with 4 La and 4 Fe, and corners with 4 La and 8 Fe. Through its 4 P, Fe shares edges with 4 La and 4 Fe, and corners with 8 La and 4 Fe (Fe–P–Fe 111°).", "The formation energy is relative to double hcp La, ferromagnetic bcc Fe and black P (measured enthalpies usually start from red P or else from white P, which lies higher).", "In its magnetic order, a distortion strains the crystal by up to 1.0%, which is averaged out in the structure that is given."]}, "run_times": {"relaxation_and_ground_state": ["The learned potential PET-OMat, first guess at the structure, which DFT may not use (8 atoms): 9 s on 4 vCPUs (AMD EPYC).", "r²SCAN single point, 25 runs: from 7 s (8 atoms, 400 k-points, light settings) to 23 s (8 atoms, 588 k-points, spin-polarised) on 4 vCPUs (AMD EPYC), summing to 6.4 min.", "r²SCAN single point, 28 runs (spin-polarised): from 7 s (16 atoms, 144 k-points, light settings) to 39 s (32 atoms, 200 k-points) on 16 vCPUs, summing to 6.9 min.", "r²SCAN relaxation, 4 runs (8 atoms): from 11 s (100 k-points, spin-polarised, 2 steps) to 25 s (100 k-points, spin-polarised, 8 steps) on 4 vCPUs (AMD EPYC), summing to 67 s.", "r²SCAN relaxation, 13 runs (spin-polarised): from 11 s (8 atoms, 256 k-points, 5 steps) to 77 s (32 atoms, 200 k-points, 4 steps) on 16 vCPUs (AMD EPYC), summing to 5.8 min.", "r²SCAN single point, 4 runs (8 atoms, spin-polarised): from 14 s (64 k-points) to 24 s (384 k-points, light settings) on 4 vCPUs (AMD EPYC), summing to 81 s.", "r²SCAN single point (16 atoms, 196 k-points, spin-polarised, light settings): 12 s on 16 vCPUs (AMD EPYC).", "r²SCAN single point with band energies (16 atoms, 320 k-points, bands at 144 k-points, spin-polarised): 39 s on 16 vCPUs (AMD EPYC).", "Together these used 4.2 vCPU-hours."]}}